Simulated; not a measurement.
{"material": "amorphous SiO₂/largely crystalline HfO₂ with an oxide layer of 50% Bi and 50% Ca", "family": "dipole layers between amorphous silica and largely crystalline hafnia", "design": {"dopant": "Ca", "codopant": "Bi", "share": 50}, "added_cations_1e14_per_cm2": {"Bi": 3.63, "Ca": 3.63}, "method": "Learned potentials made this structure. NEP89 quenched the two films, and PET-MAD relaxed them, and then, with every mass set to 25 u, melted the middle of the stack at 5000 K, held it at 3200 K for 4.5 ps, cooled it to 1400 K in 9 ps and then to 100 K, and relaxed it. r²SCAN at 500 eV (PAW, Γ point, dipole correction) then relaxed it for up to 12 steps, towards 0.12 eV/Å. Atoms tagged 0 stayed where the potentials put them, and those tagged 2 moved as one body. The undoped stacks' and crystalline oxides' values were calculated beforehand in the DFT code, with the same PAW files. A threshold shift is the vacuum step of a blank, which is the same stack with a layer of HfO₂, less this stack's.", "check_against_measurements": "This method missed its check: for six elements, differences between mean shifts were 0.32 V off, where 0.25 was allowed and predicting no change gives 0.44. That supports a large change's direction, and not its size. The other quantities are unchecked. No measured shift was compared for Bi. No measured shift was compared for Ca.", "limits": "There is no silicon channel, gate metal or fixed charge, and the layer was put at the interface by hand. The potentials have no explicit long-range electrostatics. PET-MAD's energies favour large dipoles more than r²SCAN's do, so it probably exaggerates differences between layers. The slab's free faces can set its gap. The melt's height is fixed by an assumed volume for each oxide, which the added thickness mostly repeats.", "note": "This is one small glass. Its step scatters from glass to glass by 0.6 to 1.2 V, depending on the layer, so only the mean of many is a prediction. A state's shares are as the DFT code divides it among the atoms, and another division would give other shares.", "zero_of_the_shifts": "The blank only adds HfO₂ to HfO₂, which should shift nothing, yet its vacuum step lies 0.26 ± 0.05 V from that of the stack with no layer, for an unknown cause. So the zero of these shifts is unsure by about that much, and those from the blank were mostly more negative than the measured ones.", "threshold_shift_of_all_cells_V": {"mean": -0.897, "standard_error": 0.081, "cells": 127, "mean_from_the_stack_with_no_layer": -0.626}, "r2SCAN": {"vacuum_step_hafnia_less_silica_eV": -0.817, "slab_gap_eV": 2.968, "highest_filled_state_shares": {"O": 0.89, "Si": 0.03, "Hf": 0.0, "Bi": 0.07, "Ca": 0.01}, "lowest_empty_state_shares": {"O": 0.4, "Si": 0.0, "Hf": 0.03, "Bi": 0.54, "Ca": 0.02}, "threshold_shift_V": -0.473, "largest_force_left_eV_per_angstrom": 0.118, "dopants": {"Bi": {"effective_coordination_number": 3.2, "oxygen_bond_angstrom": 2.136, "share_of_its_oxygens_on_Si": 0.46, "share_of_its_oxygens_on_Hf": 0.46}, "Ca": {"effective_coordination_number": 4.46, "oxygen_bond_angstrom": 2.347, "share_of_its_oxygens_on_Si": 0.47, "share_of_its_oxygens_on_Hf": 0.47}}, "Si_O_Si_bridges": 43, "oxygens_on_one_Si": 10, "O_O_bonds": 0}, "structure_from_the_learned_potentials": {"cell_angstrom": [10.5, 10.5, 29.0], "elements": "O O O Si O Si Si Si Si O O O Si O O Si O O Si O Si O O Si O Si O Si O Si O O O O O Si O O Si O Si O O O O O O Si O O O O O O O Si O Si Si Si Si O Si O O O O O Si O O O O Hf O Hf Hf O O O O O O O O O Hf Hf O O O Hf O Hf O O O O Hf O Hf O O O Hf O Hf Hf O O O O Hf Hf Hf O Hf Hf O Hf O O O Hf Hf Hf O O O Hf O Hf O O O O O O O O Hf O O O Bi O O O Bi O O O Bi Ca O Ca O O O Ca Ca Bi", "tags": "101001111001011111000011000010001111110101010010000100011110101101010100221221221222211121211122222122112111212212211112111122121221112121111222111111111111111111", "positions_angstrom": [[2.902, 5.174, 10.188], [8.64, 5.703, 7.476], [4.347, 9.732, 7.843], [5.654, 4.928, 6.666], [6.681, 10.021, 8.775], [5.328, 0.361, 8.536], [10.014, 2.629, 13.007], [4.257, 4.967, 11.179], [1.634, 4.829, 9.217], [6.353, 4.644, 8.112], [8.553, 8.902, 7.357], [0.993, 2.493, 12.248], [1.719, 0.686, 8.457], [5.466, 5.209, 15.347], [0.438, 8.002, 10.975], [0.404, 9.457, 10.33], [4.693, 0.98, 9.855], [0.767, 0.054, 11.486], [2.967, 1.622, 5.888], [2.766, 3.223, 5.577], [8.082, 9.222, 8.855], [2.188, 3.916, 7.946], [7.397, 7.874, 9.713], [1.712, 1.376, 11.327], [8.873, 7.211, 5.329], [7.969, 4.474, 8.323], [9.904, 9.843, 5.316], [2.728, 4.519, 6.53], [9.095, 3.395, 11.887], [0.227, 0.651, 5.858], [0.451, 7.987, 6.698], [4.494, 1.259, 5.394], [7.072, 10.48, 14.455], [9.364, 9.751, 9.723], [8.333, 4.651, 9.847], [4.12, 8.219, 8.399], [1.666, 1.724, 9.721], [9.668, 5.945, 11.841], [8.563, 2.838, 5.935], [3.226, 1.345, 11.89], [8.208, 5.837, 5.905], [9.308, 1.249, 13.392], [2.876, 1.287, 7.482], [4.707, 3.397, 11.043], [8.455, 3.114, 7.548], [5.592, 3.574, 5.8], [10.417, 3.668, 14.155], [9.53, 8.482, 6.144], [0.432, 0.506, 7.473], [6.58, 5.996, 5.858], [1.726, 0.815, 5.195], [4.551, 8.277, 10.016], [4.114, 5.325, 6.792], [0.811, 6.047, 8.484], [7.326, 1.817, 5.519], [10.26, 7.443, 12.408], [5.918, 1.244, 12.198], [4.729, 1.76, 11.292], [5.855, 7.254, 9.72], [1.43, 6.865, 7.232], [7.144, 1.339, 15.357], [1.761, 5.754, 6.081], [9.504, 4.631, 10.931], [0.474, 4.303, 10.256], [8.563, 4.352, 5.249], [3.725, 5.3, 12.666], [5.712, 1.647, 7.633], [5.388, 7.19, 8.119], [5.797, 2.002, 6.062], [1.589, 9.72, 9.214], [2.737, 7.598, 7.863], [9.898, 2.016, 5.554], [8.243, 3.03, 21.991], [9.717, 10.029, 23.376], [4.092, 3.067, 18.037], [9.719, 3.029, 23.376], [1.88, 8.278, 22.273], [5.759, 1.207, 16.285], [0.513, 4.777, 23.743], [2.993, 6.528, 21.988], [1.665, 10.135, 18.133], [5.714, 6.53, 21.794], [8.572, 1.28, 23.804], [3.321, 4.779, 23.802], [8.241, 6.532, 21.992], [6.874, 8.284, 20.167], [5.46, 3.075, 19.667], [2.886, 1.392, 18.375], [0.512, 8.279, 23.746], [9.574, 4.777, 19.939], [5.713, 10.029, 21.795], [5.602, 10.026, 19.648], [7.15, 10.002, 18.266], [2.859, 4.827, 18.287], [0.466, 3.028, 21.788], [5.761, 1.278, 23.751], [2.995, 3.029, 21.987], [8.572, 8.281, 23.805], [4.467, 3.028, 23.378], [1.612, 1.269, 20.107], [7.13, 1.28, 22.28], [3.32, 1.28, 23.801], [6.839, 4.81, 20.115], [9.59, 1.113, 19.607], [7.132, 4.78, 22.278], [6.843, 1.321, 20.108], [5.473, 6.527, 19.643], [0.223, 6.483, 19.706], [0.464, 10.028, 21.789], [6.828, 3.121, 18.178], [0.464, 6.529, 21.789], [8.573, 4.782, 23.803], [8.208, 8.204, 18.571], [7.128, 8.28, 22.281], [1.882, 4.777, 22.273], [1.59, 6.518, 18.23], [2.913, 8.163, 18.405], [0.267, 9.961, 19.681], [9.39, 3.123, 18.128], [4.464, 10.028, 23.379], [9.568, 8.308, 20.061], [4.374, 8.298, 19.855], [4.324, 4.816, 19.817], [8.14, 4.86, 18.384], [1.881, 1.279, 22.272], [9.717, 6.529, 23.375], [1.643, 8.313, 20.078], [5.762, 4.778, 23.748], [4.28, 9.873, 17.927], [4.465, 6.528, 23.378], [5.716, 3.028, 21.794], [8.05, 1.469, 18.311], [2.616, 4.666, 16.238], [9.383, 6.554, 18.175], [3.319, 8.279, 23.8], [2.954, 1.084, 16.229], [0.512, 1.28, 23.743], [1.53, 2.988, 18.126], [6.882, 6.624, 18.191], [8.418, 1.306, 16.343], [0.216, 3.022, 19.69], [2.992, 10.029, 21.988], [8.241, 10.03, 21.992], [5.76, 8.279, 23.753], [0.792, 9.714, 16.206], [6.854, 2.777, 14.659], [4.358, 1.231, 19.758], [9.817, 9.34, 17.728], [7.85, 10.425, 12.534], [1.601, 4.72, 20.078], [4.099, 6.554, 17.969], [8.444, 4.812, 16.346], [4.423, 10.148, 15.838], [4.546, 3.196, 15.795], [0.919, 6.968, 13.423], [0.163, 3.887, 16.293], [9.13, 8.456, 12.921], [5.515, 5.931, 10.636], [2.479, 8.403, 16.3], [3.547, 6.331, 15.139], [1.494, 4.943, 12.731], [7.347, 4.851, 14.595]]}, "structure_after_r2SCAN": {"cell_angstrom": [10.5, 10.5, 29.0], "elements": "O O O Si O Si Si Si Si O O O Si O O Si O O Si O Si O O Si O Si O Si O Si O O O O O Si O O Si O Si O O O O O O Si O O O O O O O Si O Si Si Si Si O Si O O O O O Si O O O O Hf O Hf Hf O O O O O O O O O Hf Hf O O O Hf O Hf O O O O Hf O Hf O O O Hf O Hf Hf O O O O Hf Hf Hf O Hf Hf O Hf O O O Hf Hf Hf O O O Hf O Hf O O O O O O O O Hf O O O Bi O O O Bi O O O Bi Ca O Ca O O O Ca Ca Bi", "tags": "101001111001011111000011000010001111110101010010000100011110101101010100221221221222211121211122222122112111212212211112111122121221112121111222111111111111111111", "positions_angstrom": [[2.916, 5.177, 10.157], [8.64, 5.703, 7.476], [4.37, 9.708, 7.778], [5.654, 4.928, 6.666], [6.681, 10.021, 8.775], [5.321, 0.341, 8.498], [10.081, 2.598, 12.966], [4.269, 4.942, 11.134], [1.642, 4.83, 9.208], [6.353, 4.644, 8.112], [8.553, 8.902, 7.357], [1.066, 2.461, 12.234], [1.719, 0.686, 8.457], [5.549, 5.186, 15.169], [0.443, 7.963, 10.92], [0.425, 9.428, 10.299], [4.616, 0.95, 9.78], [0.814, 0.001, 11.475], [2.967, 1.622, 5.888], [2.766, 3.223, 5.577], [8.082, 9.222, 8.855], [2.188, 3.916, 7.946], [7.395, 7.872, 9.701], [1.755, 1.33, 11.316], [8.873, 7.211, 5.329], [7.969, 4.474, 8.323], [9.904, 9.843, 5.316], [2.728, 4.519, 6.53], [9.15, 3.324, 11.828], [0.227, 0.651, 5.858], [0.451, 7.987, 6.698], [4.494, 1.259, 5.394], [7.092, 10.441, 14.284], [9.382, 9.737, 9.71], [8.338, 4.628, 9.844], [4.132, 8.211, 8.366], [1.662, 1.71, 9.722], [9.658, 5.914, 11.812], [8.563, 2.838, 5.935], [3.275, 1.278, 11.858], [8.208, 5.837, 5.905], [9.411, 1.206, 13.348], [2.876, 1.287, 7.482], [4.699, 3.366, 10.992], [8.455, 3.114, 7.548], [5.592, 3.574, 5.8], [10.46, 3.687, 14.066], [9.53, 8.482, 6.144], [0.432, 0.506, 7.473], [6.58, 5.996, 5.858], [1.726, 0.815, 5.195], [4.554, 8.27, 9.981], [4.114, 5.325, 6.792], [0.811, 6.047, 8.484], [7.326, 1.817, 5.519], [10.247, 7.419, 12.345], [5.992, 1.191, 12.018], [4.75, 1.723, 11.211], [5.858, 7.246, 9.693], [1.43, 6.865, 7.232], [7.154, 1.333, 15.15], [1.761, 5.754, 6.081], [9.527, 4.593, 10.91], [0.496, 4.284, 10.24], [8.563, 4.352, 5.249], [3.753, 5.28, 12.62], [5.712, 1.647, 7.633], [5.405, 7.188, 8.089], [5.797, 2.002, 6.062], [1.609, 9.71, 9.189], [2.737, 7.598, 7.863], [9.898, 2.016, 5.554], [8.318, 3.02, 21.739], [9.792, 10.019, 23.124], [4.154, 3.055, 17.795], [9.794, 3.019, 23.124], [1.955, 8.269, 22.02], [5.752, 1.226, 16.048], [0.588, 4.767, 23.491], [3.068, 6.519, 21.736], [1.746, 10.108, 17.892], [5.789, 6.521, 21.542], [8.647, 1.27, 23.552], [3.396, 4.769, 23.55], [8.316, 6.522, 21.74], [6.949, 8.268, 19.908], [5.529, 3.053, 19.417], [2.945, 1.38, 18.129], [0.587, 8.27, 23.494], [9.652, 4.772, 19.694], [5.788, 10.019, 21.543], [5.68, 10.007, 19.395], [7.22, 9.994, 18.017], [2.943, 4.812, 18.074], [0.542, 3.018, 21.536], [5.836, 1.268, 23.499], [3.07, 3.019, 21.735], [8.648, 8.271, 23.552], [4.542, 3.018, 23.126], [1.696, 1.264, 19.851], [7.205, 1.27, 22.028], [3.395, 1.27, 23.549], [6.911, 4.803, 19.867], [9.675, 1.104, 19.372], [7.207, 4.77, 22.026], [6.914, 1.309, 19.856], [5.553, 6.523, 19.393], [0.29, 6.479, 19.458], [0.539, 10.018, 21.537], [6.894, 3.107, 17.942], [0.54, 6.52, 21.537], [8.648, 4.772, 23.551], [8.29, 8.201, 18.308], [7.203, 8.27, 22.029], [1.957, 4.767, 22.02], [1.664, 6.502, 17.985], [2.988, 8.155, 18.179], [0.336, 9.945, 19.428], [9.459, 3.121, 17.893], [4.539, 10.018, 23.127], [9.63, 8.298, 19.812], [4.442, 8.281, 19.621], [4.405, 4.806, 19.572], [8.199, 4.849, 18.157], [1.956, 1.269, 22.02], [9.792, 6.52, 23.123], [1.711, 8.304, 19.83], [5.837, 4.768, 23.496], [4.361, 9.838, 17.679], [4.54, 6.518, 23.126], [5.791, 3.018, 21.542], [8.129, 1.467, 18.084], [2.681, 4.676, 16.012], [9.467, 6.54, 17.916], [3.394, 8.269, 23.548], [2.965, 1.024, 15.979], [0.587, 1.27, 23.491], [1.598, 2.984, 17.875], [6.955, 6.622, 17.942], [8.423, 1.296, 16.13], [0.292, 3.007, 19.443], [3.067, 10.019, 21.736], [8.316, 10.02, 21.739], [5.835, 8.269, 23.501], [0.888, 9.693, 15.943], [6.897, 2.751, 14.402], [4.43, 1.206, 19.493], [9.896, 9.354, 17.481], [7.961, 10.421, 12.409], [1.681, 4.708, 19.831], [4.178, 6.545, 17.714], [8.476, 4.812, 16.119], [4.477, 10.118, 15.589], [4.555, 3.201, 15.544], [0.902, 6.982, 13.369], [0.251, 4.11, 16.155], [9.108, 8.439, 12.819], [5.52, 5.919, 10.594], [2.583, 8.386, 16.06], [3.683, 6.379, 15.063], [1.524, 4.958, 12.724], [7.397, 4.828, 14.373]]}, "run_times": ["melt and quench of 2 cells with the learned potential PET-MAD, 64 runs (162 atoms): 3,067 to 6,773 s each on 4 vCPUs (AMD EPYC, Intel Xeon).", "r²SCAN relaxation, 128 runs (162 atoms): 112 to 903 s each on 16 vCPUs (AMD EPYC, Intel Xeon).", "HSE06 single point, 4 runs (162 atoms): 463 to 796 s each on 16 vCPUs (AMD EPYC)."]}